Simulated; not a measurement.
{"formula": "Mn3PS8", "space_group": "R-3m", "property": "one free layer's structure and bands, and the energy to peel it off the crystal", "method": {"name": "r²SCAN+rVV10, with HSE06 for the gap that is marked so", "program": "dft", "known_error": "Layers with moments or a Hubbard U are all but untested against measurement, and in our tests of r²SCAN+rVV10 on others its exfoliation energies lay within the wide scatter of measurements for three crystals and 35% under the one measurement for a fourth, the gaps of 11 monolayers were on average a fifth narrower than tunnelling spectra give on a substrate (which itself narrows them), and the ionisation energies of three dichalcogenides were within 0.15 eV of the usual values on a substrate, so that with the narrow gaps their affinities came out 0.4 to 0.6 eV too large, while wide-gap BN's ionisation energy was 1.5 eV too small. Those tests were all without HSE06."}, "notes": ["Those differ slightly, which adds to the error of any difference between the runs, and can by itself fail a check.", "The layer's values leave out spin–orbit coupling.", "The free layer keeps the order of spins that it has within the crystal, though the crystal as a whole is antiferromagnetic, and no other was tried.", "The shortest contact between the crystal's layers is S–S.", "The layer was relaxed with about 14 Å of vacuum between its images, keeping its symmetry, and wasn't tested for distortions or unstable vibrations. Its cell is converged to about 0.3% by its stress, with any steps made between relaxations in fixed cells.", "The space group and the ground state are the bulk crystal's, as are the sizes of the errors in the later notes, though their warnings about the method hold for the layer too.", "The remaining notes are on the crystal's structure and ground state.", "Without a U, the gap in r²SCAN+rVV10 of a compound with moments on an open d shell can be several times too narrow.", "r²SCAN+rVV10 can choose the wrong magnetic order, or give one to a crystal that really has none."], "caution": "Some of these results are doubtful; see the notes after them.", "structure": {"free_layer": {"layer_group_in_its_standard_setting": "p-3m1", "cell": {"a": 6.658, "b": 6.658, "gamma": 120.0}, "columns": ["element", "x", "y", "height_Å", "moment_within_its_sphere_μB"], "atoms": [["Mn", 0.0, 0.5, 0.0, 2.78], ["Mn", 0.5, 0.0, 0.0, 2.78], ["Mn", 0.5, 0.5, 0.0, 2.78], ["P", 0.0, 0.0, 0.0, -0.05], ["S", 0.3333, 0.6667, -1.321, -0.07], ["S", 0.3282, 0.1641, -1.278, -0.08], ["S", 0.8359, 0.1641, -1.278, -0.08], ["S", 0.8359, 0.6718, -1.278, -0.08], ["S", 0.1641, 0.3282, 1.278, -0.08], ["S", 0.1641, 0.8359, 1.278, -0.08], ["S", 0.6718, 0.8359, 1.278, -0.08], ["S", 0.6667, 0.3333, 1.321, -0.07]], "relaxed_in": "r²SCAN+rVV10"}, "bulk_crystal": {"cell": {"a": 6.658, "c": 17.195}, "sites": [["Mn", "9d", 0.5, 0, 0.5], ["P", "3b", 0, 0, 0.5], ["S", "6c", 0, 0, 0.2434], ["S", "18h", 0.1642, 0.8358, 0.5744]], "relaxed_in": "r²SCAN+rVV10", "starting_structure": "a calculated one from the Alexandria database"}}, "values": {"exfoliation_energy_meV_per_Å2": 18.8, "exfoliation_energy_meV_per_atom": 60, "exfoliation_energy_from_a_better_stacking_meV_per_Å2": 20.0, "layer_band_gap_eV": 0.42, "layer_gap_is_direct": false, "layer_least_direct_gap_within_one_spin_eV": 0.54, "layer_valence_top_at": "M", "layer_conduction_bottom_at": "Γ", "layer_band_gap_hse06_eV": 0.27, "layer_ionisation_energy_eV": 5.71, "layer_electron_affinity_eV": 5.29, "layer_magnetic_order": "ferromagnetic", "layer_net_moment_μB_per_formula_unit": 8.0, "layer_thickness_between_outermost_nuclei_Å": 2.64, "layer_strain_when_freed_percent": 0.0, "layer_spacing_in_the_crystal_Å": 5.73, "shortest_contact_between_layers_Å": 3.66}, "ground_state": {"method": "r²SCAN+rVV10", "program": "dft", "energy_above_hull_meV_per_atom": 29, "magnetic_order": "antiferromagnetic"}, "notes_on_the_results": {"notes": ["By an estimate from runs of rigid layers, the crystal would gain 1.2 meV/Å² by sliding its layers to another stacking.", "Where the edges lie is less sure than the gap, since other valleys may come close.", "In HSE06, by the DFT code, at the same positions and without spin–orbit coupling, the layer's gap is 0.27 eV. The crystal's gap in HSE06 is 0.30 eV."]}, "run_times": {"this_property": ["r²SCAN+rVV10 single point, 8 runs (24 atoms, 100 k-points, spin-polarised): 14 to 53 s each on 16 vCPUs (AMD EPYC), summing to 4.8 min.", "r²SCAN+rVV10 single point, 2 runs (12 atoms, 25 k-points, spin-polarised, cell with vacuum): 14 to 15 s each on 4 vCPUs (AMD EPYC).", "r²SCAN+rVV10 relaxation in a fixed cell, 2 runs (12 atoms, 25 k-points, spin-polarised, cell with vacuum): 7 s (3 steps) and 12 s (4 steps) on 16 vCPUs (AMD EPYC).", "r²SCAN+rVV10 single point with band energies, 3 runs (12 atoms, 25 k-points, spin-polarised, cell with vacuum): from 10 s (bands at 11 k-points) to 27 s (bands at 73 k-points) on 16 vCPUs (AMD EPYC), summing to 62 s.", "HSE06 single point with band energies (12 atoms, 36 k-points, bands at 5 k-points, spin-polarised, cell with vacuum): 45 s on 32 vCPUs (AMD EPYC).", "HSE06 single point with band energies (24 atoms, 25 k-points, bands at 3 k-points, spin-polarised): 55 s on 16 vCPUs (AMD EPYC).", "PBEsol+U single point, 12 runs (spin-polarised): from 8 s (12 atoms, 9 k-points, cell with vacuum) to 27 s (24 atoms, 16 k-points) on 4 vCPUs (AMD EPYC), summing to 2.7 min.", "PBEsol+U search for the lowest filling of the orbitals, 2 runs (spin-polarised, light settings): 23 s (24 atoms, 16 k-points) and 27 s (12 atoms, 9 k-points, cell with vacuum) on 4 vCPUs (AMD EPYC).", "HSE06 single point with band energies, 2 runs (spin-polarised): 3.3 min (24 atoms, 25 k-points, bands at 3 k-points) and 5.5 min (12 atoms, 36 k-points, bands at 5 k-points, cell with vacuum) on 32 vCPUs (AMD EPYC).", "Together these used 7.3 vCPU-hours."]}}